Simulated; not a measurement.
{"formula": "Ag2HgSiS4", "space_group": "Pmn2_1", "property": "doping limits", "method": {"name": "r²SCAN supercells of the charged native defects, at one k-point, corrected for their size, and set against HSE06's band edges", "program": "VASP 6.6.1, with our DFT code for the band edges and the permittivity, and pydefect 0.10.1 for the correction", "known_error": "Where two crystals' limits differed by 0.75 eV or more, the one with the lower value had reached the higher measured carrier density in 26 of 26 p-type pairs, mostly against three oxides, and 36 of 47 n-type ones, and in wide gaps the limits can be too hopeful by 0.7 eV or more."}, "notes": ["The limits are from vacancies of Ag, Hg, Si and S; the vacancy of a whole SiS₄ ion; interstitial Ag, Hg, Si and S; the antisites S on Ag, S on Hg, S on Si, Ag on S, Hg on S, Hg on Ag, Si on Ag, Si on Hg, Ag on Hg and Si on S. Net charges are in brackets, with any spin. With its electrons paired, each is taken at its usual charges, or, if it has none, at growing charges of both signs, up to one that is too great for it, and beyond 4 only as far as its ions' full charges lead. Unpaired electrons are tried where one of those states has a level for them. A listed state needn't be the defect's stable one anywhere in the gap, and at a high charge may include carriers that the host traps beside it. No molecular ion was calculated as an interstitial. The supercell has 48 atoms, and its images lie 9.7 Å apart. There, at one mean-value k-point, away from Γ, VASP relaxed 101 defect structures with PBEsol, and then, with r²SCAN, each defect's best at each charge that it held. A relaxation stops, often at its first step in the second functional, once it is predicted to gain under 4 meV more in the first or 8 meV in the second, and that gain is counted. One that runs out of steps may have up to 50 meV left. The size correction (after Kumagai and Oba) uses a static permittivity of 9.7 to 16.7 by axis.", "A limit is the Fermi level at which the first of these native defects costs nothing, and says nothing of whether a dopant dissolves or is shallow.", "The remaining notes are on the crystal's structure and ground state.", "r²SCAN puts Cu's and Ag's filled d levels too high, so such a compound's gap is typically 0.6 to 1.1 eV too narrow, and can close."], "structure": {"cell": {"a": 7.665, "b": 7.04, "c": 6.636}, "sites": [["Ag", "4b", 0.2412, 0.1707, 0], ["Hg", "2a", 0, 0.3673, 0.4858], ["Si", "2a", 0, 0.6756, 0.9825], ["S", "2a", 0, 0.3913, 0.8726], ["S", "2a", 0, 0.6852, 0.3037], ["S", "4b", 0.2252, 0.827, 0.8778]], "relaxed_in": "r²SCAN", "starting_structure": "a guess, made by putting other elements into another crystal's structure, and relaxing or resizing it with learned potentials"}, "values": {"host_band_gap_eV": 1.65, "p_type_limit_above_valence_band_eV": 0.24, "n_type_limit_below_conduction_band_eV": 0.57, "growth_for_these_limits": "the best for each doping"}, "ground_state": {"method": "r²SCAN", "program": "our DFT code", "energy_above_hull_meV_per_atom": 0, "magnetic_order": "none"}, "notes_on_the_results": {"notes": ["Aligned by the mean electrostatic potential, HSE06's valence-band top lies 0.50 eV below r²SCAN's, and its conduction-band bottom 0.23 eV above r²SCAN's, whose gap is 0.93 eV with the supercell's settings. These values leave out spin–orbit coupling, which hardly changes the ground state's gap. The chemical potentials are bounded by the crystal's competing phases, calculated in our DFT code with r²SCAN at 0 K. Any lower form of its own formula is ignored.", "p-type limit: 0.24 eV, counted from the valence-band top into the gap. With the Fermi level there, Hg on Ag (+) costs nothing. By HSE06's edges that is too near the edge to tell whether p-type doping is hindered. This is in the growth that favours p-type doping most, with chemical potentials, counted from the elements at 0 K, of −0.28 eV for Ag, −0.57 eV for Hg, −2.28 eV for Si and 0.00 eV for S, in equilibrium with elemental S, solid SiS₂ from the Materials Project and solid Ag₁₀Si₃S₁₁ from the Materials Project.", "In that growth, with the Fermi level at the valence-band top, the formation energies, in the order in which the donors would pin it, are −0.24 eV for Hg on Ag (+), 0.12 eV for interstitial Ag (+), 0.62 eV for Si on Ag (3+), 0.57 eV for Si on Hg (2+), 0.57 eV for interstitial Hg (2+), 1.27 eV for the SiS₄ vacancy (4+), 1.24 eV for Ag on S (3+), 0.88 eV for the S vacancy (2+), 0.92 eV for Hg on S (2+), 1.19 eV for S on Si (2+), 1.59 eV for S on Hg (2+), 0.92 eV for S on Ag (+), 2.31 eV for interstitial Si (2+), 2.35 eV for Ag on S (2+, spin 1/2), 1.25 eV for interstitial Hg (+, spin 1/2), 1.53 eV for S on Si (+, spin 1/2), 1.61 eV for Ag on S (+), 1.73 eV for S on Hg (+, spin 1/2), 1.91 eV for Hg on S (+, spin 1/2), 2.10 eV for the S vacancy (+, spin 1/2) and 3.82 eV for interstitial Si (+, spin 1/2). Where a defect costs more at a greater charge, by these energies it never takes that charge with the Fermi level in the gap. Hg on Ag (+) has 4 S at 2.54 to 2.60 Å, where Ag had 4 S at 2.52 to 2.58 Å.", "n-type limit: 0.57 eV, counted from the conduction-band bottom into the gap. With the Fermi level there, Ag on Hg (−) costs nothing. This is in the growth that favours n-type doping most, with chemical potentials, counted from the elements at 0 K, of −0.08 eV for Ag, 0.00 eV for Hg, −1.32 eV for Si and −0.48 eV for S, in equilibrium with elemental Hg, solid HgS from the Materials Project and solid SiS₂ from the Materials Project.", "In that growth, with the Fermi level at the conduction-band bottom, the formation energies, in the order in which the acceptors would pin it, are −0.57 eV for Ag on Hg (−), −0.48 eV for the Ag vacancy (−), −0.36 eV for the Hg vacancy (2−), 1.81 eV for the Si vacancy (4−), 0.96 eV for the S vacancy (2−), 0.60 eV for the Hg vacancy (−, spin 1/2), 1.94 eV for Ag on S (3−), 2.00 eV for the Si vacancy (3−, spin 1/2), 1.81 eV for interstitial S (2−), 1.98 eV for Ag on S (2−, spin 1/2), 1.15 eV for the S vacancy (−, spin 1/2), 1.52 eV for Ag on S (−), 3.08 eV for Si on S (2−), 1.57 eV for Hg on S (−, spin 1/2), 2.22 eV for interstitial S (−, spin 1/2) and 2.97 eV for Si on S (−, spin 1/2). Where a defect costs more at a greater charge, by these energies it never takes that charge with the Fermi level in the gap. For a lower form of Ag on S (3−), Hg on S (2−), Hg on S (4−) and Hg on S (3−) there is only a rough estimate from PBEsol, by which each would pin the Fermi level later. Ag on Hg (−) has 4 S at 2.52 to 2.58 Å, where Hg had 4 S at 2.54 to 2.61 Å.", "Interstitial Si (4+), interstitial Si (3+), S on Ag (3+), S on Ag (2+), S on Hg (4+), S on Hg (3+), Hg on S (4+) and Hg on S (3+) are left out, since each doesn't hold that charge here, and takes electrons from the valence band or from distant atoms. Whether a defect holds a charge was tested only in PBEsol or r²SCAN, so a state that is left out might be held with the Fermi level between r²SCAN's band edge and HSE06's. The p-type limit lies beyond r²SCAN's own band edge, so such a state could pin the Fermi level sooner. A hole or an electron in a wide orbital that is made of a band's own states is taken to move with that band's edge from r²SCAN to HSE06. The formation energies above include that change, which is 0.50 eV for S on Hg (+, spin 1/2)."]}, "run_times": {"this_property": ["Our DFT code, r²SCAN single point (16 atoms, 36 k-points): 14 s on 4 vCPUs (AMD EPYC).", "Our DFT code, HSE06 single point (16 atoms, 54 k-points): 2.8 min on 16 vCPUs (AMD EPYC).", "Our DFT code, r²SCAN single point with band energies (16 atoms, 54 k-points, bands at 4 k-points): 20 s on 4 vCPUs (AMD EPYC).", "Our DFT code, r²SCAN DFPT Γ-point phonons, permittivity and Born charges with their ground state (16 atoms, 72 k-points, 294-point k-mesh for the density and further k-points of its own for the field's response): 4.0 min on 16 vCPUs (AMD EPYC).", "Our DFT code, r²SCAN DFPT Γ-point phonons with their ground state (16 atoms, 250 k-points): 3.8 min on 16 vCPUs (AMD EPYC).", "pydefect, finite-size charge corrections, 140 runs: 1 to 4 s each on 4 vCPUs (AMD EPYC), summing to 5.6 min.", "Its runs, timed or not, include those on the perfect crystal, and any on an element, but not those behind its hull of competing phases."]}}